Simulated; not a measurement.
{"formula": "FeCo", "space_group": "Pm-3m", "property": "magnetic moments under pressure", "method": {"name": "r²SCAN, from cells of slightly less and more volume with the shape and atoms relaxed, at 0 K", "program": "dft", "known_error": "In our tests of r²SCAN on three strongly magnetic metals, the net moment's fall with pressure was within 12% of the measured one in two of them, but three times too small in YFe₂, and in 29 crystals whose d ln m/d ln V was 1 or more, another meta-GGA found no magnetic order in half, and typically differed by a factor of two in the rest."}, "notes": ["The remaining notes are on the crystal's structure and ground state.", "r²SCAN can give a metal moments that are too large, or that the real one lacks, and can choose the wrong order."], "values": {"log_moment_slope_with_log_volume": 0.37, "hydrostatic_bulk_modulus_GPa": 199}, "measured": ["Measured: bulk modulus 188 GPa (300 K)."], "structure": {"cell": {"a": 2.838}, "sites": [["Fe", "1a", 0, 0, 0], ["Co", "1b", 0.5, 0.5, 0.5]], "relaxed_in": "r²SCAN", "starting_structure": "a measured one from the Crystallography Open Database"}, "ground_state": {"method": "r²SCAN", "program": "dft", "energy_above_hull_meV_per_atom": 0, "magnetic_order": "ferromagnetic"}, "notes_on_the_results": {"notes": ["With 2% less and more volume (steps of 0.02 in ln V), and the shape and atoms relaxed, in the same magnetic order, the pressure changes by +4.15 and −3.80 GPa, which is a bulk modulus of 199 GPa.", "The integral of the spin density's size, which is 2.67 μB per atom, changes by −0.75% when squeezed and by +0.73% when stretched, so d ln m/d ln V is 0.37. The net moment changes by −0.026 and +0.024 μB per formula unit."]}, "run_times": {"this_property": ["r²SCAN relaxation in a fixed cell, 3 runs (2 atoms, 9,826 k-points, spin-polarised, 1 step): 35 to 38 s each on 4 vCPUs, summing to 1.8 min."]}}